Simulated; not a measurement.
{"material": "PbZr₀.₅Ti₀.₅O₃/PbSn₀.₇₅Ti₀.₂₅O₃ on PbSn₀.₇₅Ti₀.₂₅O₃(001)", "family": "junctions of perovskite oxides", "design": {"substrate": "PbSn0.75Ti0.25O3", "face": "001", "first": "PbZr0.5Ti0.5O3", "second": "PbSn0.75Ti0.25O3"}, "junction": "PbZr₀.₅Ti₀.₅O₃/PbSn₀.₇₅Ti₀.₂₅O₃ on PbSn₀.₇₅Ti₀.₂₅O₃(001)", "structure": "perovskite", "substrate": "PbSn₀.₇₅Ti₀.₂₅O₃", "face": "(001)", "method": {"program": "dft", "version": "0.2.0 for most permittivities and relaxations of superlattices", "settings": "PAW at 520 eV. Each layer is relaxed in r²SCAN as a strained bulk crystal. Its band edges are those of a dielectric-dependent hybrid, which is PBE0 with its share of exact exchange set once to the inverse of the layer's electronic permittivity in r²SCAN. r²SCAN adds the shifts from a finer k-mesh and from spin–orbit coupling. The potentials at the atoms of an r²SCAN superlattice line up the two layers, whose middles are held while the interfaces relax, and the barriers are the mean of its two interfaces'."}, "check_against_measurements": {"summary": "The barrier for holes was compared with five measured junctions (Schafranek et al., 2011; Treske et al., 2015; Baniecki et al., 2017; Kim et al., 2019; Hoffmann et al., 2026), which are too few for a verdict. Two of the five are photoemission values that their authors think 0.3 and 0.4 eV too small, and two more junctions were left out since laboratories disagree. Its mean error was 0.58 eV in a value, more than the measured values' mean size of 0.34 eV, and 0.43 eV in a change between two junctions, which beats predicting no change (0.73 eV) only through one of the five. Two barriers calculated as 1.1 eV were measured as 0.16 and 0.30 eV, and one calculated as −0.54 eV as 0.15 eV. HSE06, which hadn't been chosen beforehand, did better on the same five, with 0.37 eV in a value and 0.16 eV in a change. The barrier for electrons did worse than predicting no change, with a mean error of 1.2 eV on six junctions, whose values were derived from valence offsets and gaps, or from tunnelling fits that their authors call underestimates (Kim et al., 2017 and 2019; Cho et al., 2021). Alloys and the gaps are unchecked.", "properties": {"barrier for holes": {"bar": "missed, with too few cases, an error in a change of 0.43 eV, against a bar of 0.35 and 0.73 for predicting no change, and an error in a value of 0.58 eV, against a bar of 0.17", "least_change_taken_as_resolved": "0.75 eV"}}, "failed": {"barrier for electrons": "an error in a change of 0.83 eV, against a bar of 0.13 and 0.27 for predicting no change"}}, "warnings": "An alloy is one small ordered cell, the interfaces are undoped, and the atoms don't vibrate. Whether a layer could be grown, or would relax its strain, separate or take another structure, is untested. Each bulk layer keeps a centre of inversion, so a ferroelectric is calculated unpolarised. The superlattice's free planes can polarise. In five junctions with a titanate, barring their moves in the plane changed the r²SCAN line-up by up to 0.05 eV. Relaxed in the DFT code's r²SCAN, eleven alloys' lattice constants lay from 0.1% below to 0.8% above the interpolated ones, so an alloy's strains can be out by that much. Two B cations in equal amounts are in rock-salt order, whose gap may be far from a random alloy's. The layers share an AO plane at one interface and a BO₂ plane at the other, and the barriers are the mean of the two. Those planes leave no charge even where the cations' valences differ, so any electron gas is left out.", "definitions": "The barrier for electrons is the second layer's conduction edge less the first's, and that for holes is the first's valence edge less the second's. Of the four methods, the last is the result, and the only one that the check against measurements speaks of. The substrate only sets the lattice in the plane. Strain is positive under tension, against a lattice that in an alloy is interpolated linearly between calculated ones.", "barriers_from_the_first_layer_into_the_second_eV": {"r²SCAN": {"electrons": 0.242, "holes": 0.286}, "HSE06": {"electrons": -0.023, "holes": 0.358}, "dielectric-dependent hybrid": {"electrons": 0.094, "holes": 0.413}, "that hybrid with spin–orbit coupling": {"electrons": -0.116, "holes": 0.412}}, "calculated_alignment": "staggered (type II)", "layers": [{"material": "PbZr₀.₅Ti₀.₅O₃", "is_an_ordered_model_of_an_alloy": true, "strains_along_the_cell_vectors_in_the_plane_percent": [0.09, 0.09], "principal_strains_in_the_plane_percent": [0.09, 0.09], "strain_along_the_growth_percent": -0.25, "mean_bonds_A": {"Zr–O": 2.098, "Ti–O": 1.973}, "mean_B_O_B_angles_degrees": {"in the plane": 165.0, "across the plane": 162.9}, "electronic_permittivity_r2scan": 6.69, "share_of_exact_exchange": 0.149, "orbitals_of_the_edges_r2scan": {"valence": {"O 2p": 0.76, "Pb 6s": 0.233}, "conduction": {"O 2p": 0.011, "Zr 4d": 0.22, "Ti 3d": 0.743, "Pb 6p": 0.025}}, "gap_eV": {"r²SCAN": 2.422, "HSE06": 3.272, "dielectric-dependent hybrid": 3.193, "that hybrid with spin–orbit coupling": 3.158}, "structure_before_relaxing_A": {"symbols": ["O", "O", "O", "O", "O", "O", "O", "O", "O", "O", "O", "O", "Zr", "Ti", "Ti", "Zr", "Pb", "Pb", "Pb", "Pb"], "cell": [[5.71, 0.0, 0.0], [0.0, 5.71, 0.0], [0.0, 0.0, 8.06376]], "positions": [[1.28475, 1.57025, -0.201596], [4.13975, 1.28475, 0.201596], [1.57025, 4.42525, -0.201596], [4.42525, 4.13975, 0.201596], [0.285497, 0.0, 2.01594], [2.569503, 2.855, 2.01594], [1.28475, 1.57025, 4.233476], [4.13975, 1.28475, 3.830284], [1.57025, 4.42525, 4.233476], [4.42525, 4.13975, 3.830284], [-0.285497, 0.0, 6.04782], [3.140497, 2.855, 6.04782], [0.0, 0.0, 0.0], [2.855, 2.855, 0.0], [0.0, 0.0, 4.03188], [2.855, 2.855, 4.03188], [2.855, 0.0, 2.01594], [0.0, 2.855, 2.01594], [2.855, 0.0, 6.04782], [0.0, 2.855, 6.04782]]}, "structure_after_relaxing_A": {"symbols": ["O", "O", "O", "O", "O", "O", "O", "O", "O", "O", "O", "O", "Zr", "Ti", "Ti", "Zr", "Pb", "Pb", "Pb", "Pb"], "cell": [[5.71, 0.0, 0.0], [0.0, 5.71, 0.0], [-0.032739, 0.0, 8.047972]], "positions": [[1.356163, 1.554427, 7.810113], [4.14642, 1.380364, 0.23325], [1.530841, 4.329636, 7.814722], [4.321098, 4.155573, 0.237859], [0.292843, 0.013397, 2.076839], [2.545787, 2.868397, 1.947147], [1.27505, 1.474636, 4.257237], [4.227532, 1.300573, 3.786127], [1.449729, 4.409427, 4.261845], [4.402211, 4.235364, 3.790736], [5.384418, -0.013397, 5.971134], [3.131474, 2.841603, 6.100825], [-0.0, -0.0, -0.0], [2.855, 2.855, -0.0], [-0.016369, -0.0, 4.023986], [2.838631, 2.855, 4.023986], [2.888934, -0.031636, 2.005346], [-0.050304, 2.823364, 2.018641], [2.788327, 0.031636, 6.042627], [0.017565, 2.886636, 6.029332]]}}, {"material": "PbSn₀.₇₅Ti₀.₂₅O₃", "is_an_ordered_model_of_an_alloy": true, "strains_along_the_cell_vectors_in_the_plane_percent": [0.0, 0.0], "principal_strains_in_the_plane_percent": [0.0, 0.0], "strain_along_the_growth_percent": 0.24, "mean_bonds_A": {"Sn–O": 2.064, "Ti–O": 1.984}, "mean_B_O_B_angles_degrees": {"in the plane": 163.6, "across the plane": 164.0}, "electronic_permittivity_r2scan": 5.95, "share_of_exact_exchange": 0.168, "orbitals_of_the_edges_r2scan": {"valence": {"O 2s": 0.006, "O 2p": 0.705, "Sn 5p": 0.01, "Pb 6s": 0.276}, "conduction": {"O 2s": 0.189, "O 2p": 0.112, "Sn 5s": 0.071, "Ti 3d": 0.168, "Pb 6p": 0.457}}, "gap_eV": {"r²SCAN": 2.949, "HSE06": 3.607, "dielectric-dependent hybrid": 3.7, "that hybrid with spin–orbit coupling": 3.455}, "structure_before_relaxing_A": {"symbols": ["O", "O", "O", "O", "O", "O", "O", "O", "O", "O", "O", "O", "Sn", "Sn", "Sn", "Ti", "Pb", "Pb", "Pb", "Pb"], "cell": [[5.71, 0.0, 0.0], [0.0, 5.71, 0.0], [0.0, 0.0, 8.075]], "positions": [[1.28475, 1.57025, -0.201879], [4.13975, 1.28475, 0.201879], [1.57025, 4.42525, -0.201879], [4.42525, 4.13975, 0.201879], [0.285494, 0.0, 2.01875], [2.569506, 2.855, 2.01875], [1.28475, 1.57025, 4.239379], [4.13975, 1.28475, 3.835621], [1.57025, 4.42525, 4.239379], [4.42525, 4.13975, 3.835621], [-0.285494, 0.0, 6.05625], [3.140494, 2.855, 6.05625], [0.0, 0.0, 0.0], [2.855, 2.855, 0.0], [0.0, 0.0, 4.0375], [2.855, 2.855, 4.0375], [2.855, 0.0, 2.01875], [0.0, 2.855, 2.01875], [2.855, 0.0, 6.05625], [0.0, 2.855, 6.05625]]}, "structure_after_relaxing_A": {"symbols": ["O", "O", "O", "O", "O", "O", "O", "O", "O", "O", "O", "O", "Sn", "Sn", "Sn", "Ti", "Pb", "Pb", "Pb", "Pb"], "cell": [[5.71, 0.0, 0.0], [0.0, 5.71, 0.0], [0.01939, -0.040184, 8.09405]], "positions": [[1.185905, 1.646767, 7.858773], [3.996218, 1.141278, 0.006365], [1.733171, 4.528537, 8.087684], [4.543485, 4.023049, 0.235276], [0.232878, 0.202638, 2.025678], [2.68034, 2.662852, 2.069], [1.517392, 1.395849, 4.268238], [4.326292, 1.507422, 4.038067], [1.403097, 4.162393, 4.055983], [4.211997, 4.273966, 3.825812], [5.496512, -0.242823, 6.068371], [3.04905, 3.006964, 6.02505], [0.0, 0.0, 0.0], [2.855, 2.855, 0.0], [0.009695, -0.020092, 4.047025], [2.864695, 2.834908, 4.047025], [2.827742, 0.03442, 2.041162], [0.040969, 2.813935, 2.115696], [2.901648, -0.074604, 6.052888], [-0.021579, 2.855881, 5.978353]]}}], "superlattice": {"thicknesses_A": {"PbSn₀.₇₅Ti₀.₂₅O₃": 22.3, "PbZr₀.₅Ti₀.₅O₃": 26.2}, "atoms_held": [1, 3, 6, 8, 11, 14, 17, 20, 23, 26, 29, 31, 34, 36, 39, 42, 45, 48, 51, 53, 56, 59, 63, 66, 70, 73, 76, 79, 82, 85, 89, 92, 95, 98, 102, 105, 108, 111, 115, 118], "structure_before_relaxing_A": {"symbols": ["O", "O", "O", "O", "O", "O", "O", "O", "O", "O", "O", "O", "O", "O", "O", "O", "O", "O", "O", "O", "O", "O", "O", "O", "O", "O", "O", "O", "O", "O", "O", "O", "O", "Sn", "Sn", "Sn", "Sn", "Sn", "Sn", "Sn", "Sn", "Ti", "Ti", "Ti", "Pb", "Pb", "Pb", "Pb", "Pb", "Pb", "Pb", "Pb", "Pb", "Pb", "Pb", "O", "O", "O", "O", "O", "O", "O", "O", "O", "O", "O", "O", "O", "O", "O", "O", "O", "O", "O", "O", "O", "O", "O", "O", "O", "O", "O", "O", "O", "O", "O", "O", "O", "O", "O", "O", "O", "O", "O", "Zr", "Zr", "Zr", "Ti", "Ti", "Ti", "Ti", "Ti", "Ti", "Ti", "Zr", "Zr", "Zr", "Pb", "Pb", "Pb", "Pb", "Pb", "Pb", "Pb", "Pb", "Pb", "Pb", "Pb", "Pb", "Pb"], "cell": [[5.71, 0.0, 0.0], [0.0, 5.71, 0.0], [-0.053079, -0.110506, 48.414546]], "positions": [[1.113436, 1.576445, 48.17927], [1.185905, 1.646767, 7.858773], [1.205295, 1.606583, 15.952823], [4.015608, 1.101094, 8.100415], [4.034998, 1.06091, 16.194465], [1.660702, 4.458215, 48.408181], [1.733171, 4.528537, 8.087684], [1.752561, 4.488353, 16.181734], [4.562875, 3.982865, 8.329326], [4.582265, 3.942681, 16.423376], [0.232878, 0.202638, 2.025678], [0.252268, 0.162454, 10.119728], [0.271658, 0.12227, 18.213778], [2.68034, 2.662852, 2.069], [2.69973, 2.622668, 10.16305], [2.71912, 2.582484, 18.2571], [1.517392, 1.395849, 4.268238], [1.536782, 1.355665, 12.362288], [1.556172, 1.315481, 20.456338], [4.326292, 1.507422, 4.038067], [4.345682, 1.467238, 12.132117], [4.365072, 1.427054, 20.226167], [1.403097, 4.162393, 4.055983], [1.422487, 4.122209, 12.150033], [1.441877, 4.082025, 20.244083], [4.211997, 4.273966, 3.825812], [4.231387, 4.233782, 11.919862], [4.250777, 4.193598, 20.013912], [5.496512, 5.467177, 6.068371], [5.515902, 5.426993, 14.162421], [3.04905, 3.006964, 6.02505], [3.06844, 2.96678, 14.1191], [3.08783, 2.926596, 22.21315], [0.0, 0.0, 0.0], [0.01939, 5.669816, 8.09405], [0.03878, 5.629632, 16.1881], [2.87439, 2.814816, 8.09405], [2.89378, 2.774632, 16.1881], [0.009695, 5.689908, 4.047025], [0.029085, 5.649724, 12.141075], [0.048475, 5.60954, 20.235125], [2.864695, 2.834908, 4.047025], [2.884085, 2.794724, 12.141075], [2.903475, 2.75454, 20.235125], [2.827742, 0.03442, 2.041162], [2.847132, -0.005764, 10.135212], [2.866522, 5.664052, 18.229262], [0.040969, 2.813935, 2.115696], [0.060359, 2.773751, 10.209746], [0.079749, 2.733567, 18.303796], [2.901648, 5.635396, 6.052888], [2.921038, 5.595212, 14.146938], [5.688421, 2.855881, 5.978353], [-0.002189, 2.815697, 14.072403], [0.017201, 2.775513, 22.166453], [1.43404, 1.443921, 24.032771], [1.401301, 1.443921, 32.080743], [1.368562, 1.443921, 40.128715], [4.191558, 1.269858, 24.50388], [4.158819, 1.269858, 32.551852], [4.12608, 1.269858, 40.599824], [4.14642, 1.380364, 0.23325], [1.608718, 4.21913, 24.03738], [1.575979, 4.21913, 32.085352], [1.54324, 4.21913, 40.133324], [4.366236, 4.045067, 24.508489], [4.333497, 4.045067, 32.556461], [4.300758, 4.045067, 40.604433], [4.321098, 4.155573, 0.237859], [0.337981, 5.612891, 26.347469], [0.305242, 5.612891, 34.395441], [0.272503, 5.612891, 42.443413], [2.590925, 2.757891, 26.217777], [2.558186, 2.757891, 34.265749], [2.525447, 2.757891, 42.313721], [1.320188, 1.36413, 28.527867], [1.287449, 1.36413, 36.575839], [1.25471, 1.36413, 44.623811], [4.27267, 1.190067, 28.056757], [4.239931, 1.190067, 36.104729], [4.207192, 1.190067, 44.152701], [1.494867, 4.298921, 28.532475], [1.462128, 4.298921, 36.580447], [1.429389, 4.298921, 44.628419], [4.447349, 4.124858, 28.061366], [4.41461, 4.124858, 36.109338], [4.381871, 4.124858, 44.15731], [5.462295, 5.586097, 22.193792], [5.429556, 5.586097, 30.241764], [5.396817, 5.586097, 38.289736], [5.364078, 5.586097, 46.337708], [3.176612, 2.731097, 30.371455], [3.143873, 2.731097, 38.419427], [3.111134, 2.731097, 46.467399], [0.045138, 5.599494, 24.27063], [0.012399, 5.599494, 32.318602], [-0.02034, 5.599494, 40.366574], [2.900138, 2.744494, 24.27063], [2.867399, 2.744494, 32.318602], [2.83466, 2.744494, 40.366574], [2.855, 2.855, -0.0], [0.028769, 5.599494, 28.294616], [-0.00397, 5.599494, 36.342588], [-0.036709, 5.599494, 44.39056], [2.883769, 2.744494, 28.294616], [2.85103, 2.744494, 36.342588], [2.818291, 2.744494, 44.39056], [2.934072, 5.567858, 26.275976], [2.901333, 5.567858, 34.323948], [2.868594, 5.567858, 42.37192], [-0.005166, 2.712858, 26.289271], [5.672095, 2.712858, 34.337243], [5.639356, 2.712858, 42.385215], [2.866204, 5.63113, 22.265285], [2.833465, 5.63113, 30.313257], [2.800726, -0.07887, 38.361229], [2.767987, -0.07887, 46.409201], [0.062703, 2.77613, 30.299962], [0.029964, 2.77613, 38.347934], [-0.002775, 2.77613, 46.395906]]}, "structure_after_relaxing_A": {"symbols": ["O", "O", "O", "O", "O", "O", "O", "O", "O", "O", "O", "O", "O", "O", "O", "O", "O", "O", "O", "O", "O", "O", "O", "O", "O", "O", "O", "O", "O", "O", "O", "O", "O", "Sn", "Sn", "Sn", "Sn", "Sn", "Sn", "Sn", "Sn", "Ti", "Ti", "Ti", "Pb", "Pb", "Pb", "Pb", "Pb", "Pb", "Pb", "Pb", "Pb", "Pb", "Pb", "O", "O", "O", "O", "O", "O", "O", "O", "O", "O", "O", "O", "O", "O", "O", "O", "O", "O", "O", "O", "O", "O", "O", "O", "O", "O", "O", "O", "O", "O", "O", "O", "O", "O", "O", "O", "O", "O", "O", "Zr", "Zr", "Zr", "Ti", "Ti", "Ti", "Ti", "Ti", "Ti", "Ti", "Zr", "Zr", "Zr", "Pb", "Pb", "Pb", "Pb", "Pb", "Pb", "Pb", "Pb", "Pb", "Pb", "Pb", "Pb", "Pb"], "cell": [[5.71, 0.0, 0.0], [0.0, 5.71, 0.0], [-0.053079, -0.110506, 48.414546]], "positions": [[1.422322, 1.386126, 48.258243], [1.185905, 1.646767, 7.858773], [1.175149, 1.635077, 16.017915], [4.015608, 1.101094, 8.100415], [4.044162, 1.077301, 16.183765], [1.485184, 4.204668, 48.379859], [1.733171, 4.528537, 8.087684], [1.737955, 4.484371, 16.126102], [4.562875, 3.982865, 8.329326], [4.553782, 3.967286, 16.423239], [0.205109, 0.226287, 2.029836], [0.252268, 0.162454, 10.119728], [0.269269, 0.09542, 18.210159], [2.805266, 2.86072, 2.045762], [2.69973, 2.622668, 10.16305], [2.656076, 2.842889, 18.248849], [1.526983, 1.442249, 4.241091], [1.536782, 1.355665, 12.362288], [1.415971, 1.493507, 20.37291], [4.369905, 1.572264, 4.01065], [4.345682, 1.467238, 12.132117], [4.257434, 1.386657, 20.105698], [1.480904, 4.236154, 4.07388], [1.422487, 4.122209, 12.150033], [1.545561, 4.273541, 20.349819], [4.238542, 4.327181, 3.823828], [4.231387, 4.233782, 11.919862], [4.265238, 4.189125, 20.127915], [5.511976, 5.490527, 6.061783], [5.515902, 5.426993, 14.162421], [3.089727, 3.035241, 6.027206], [3.06844, 2.96678, 14.1191], [2.986435, 2.850086, 22.223394], [0.024296, -0.027821, 0.019842], [0.01939, 5.669816, 8.09405], [0.029513, 5.62471, 16.184676], [2.87439, 2.814816, 8.09405], [2.901265, 2.756965, 16.176829], [0.02159, 5.700287, 4.034735], [0.029085, 5.649724, 12.141075], [0.02905, 5.607404, 20.224533], [2.797236, 2.786278, 4.032554], [2.884085, 2.794724, 12.141075], [2.959642, 2.675012, 20.255597], [2.864325, -0.312724, 2.027669], [2.847132, -0.005764, 10.135212], [2.87351, 5.365726, 18.251264], [-0.226899, 2.739142, 2.047637], [0.060359, 2.773751, 10.209746], [0.177404, 2.644708, 18.252256], [2.899636, 5.564383, 6.036675], [2.921038, 5.595212, 14.146938], [5.618045, 2.867918, 5.988612], [-0.002189, 2.815697, 14.072403], [0.232193, 2.595181, 22.226438], [1.397907, 1.53282, 24.129975], [1.401301, 1.443921, 32.080743], [1.423295, 1.426056, 40.167976], [4.238633, 1.398306, 24.441434], [4.158819, 1.269858, 32.551852], [4.231614, 1.409509, 40.580817], [4.327696, 1.557275, 0.110446], [1.591836, 4.284374, 24.108207], [1.575979, 4.21913, 32.085352], [1.483558, 4.197661, 40.126868], [4.263186, 4.171275, 24.373451], [4.333497, 4.045067, 32.556461], [4.185898, 4.190591, 40.569653], [4.227994, 4.348919, 0.210695], [0.283747, 5.748187, 26.334922], [0.305242, 5.612891, 34.395441], [0.190833, 5.709429, 42.461259], [2.659275, 2.889204, 26.203752], [2.558186, 2.757891, 34.265749], [2.578234, 2.881945, 42.337064], [1.359779, 1.394985, 28.478083], [1.287449, 1.36413, 36.575839], [1.263656, 1.386188, 44.564183], [4.393546, 1.341458, 28.107321], [4.239931, 1.190067, 36.104729], [4.318919, 1.350575, 44.269548], [1.475537, 4.325587, 28.46473], [1.462128, 4.298921, 36.580447], [1.39992, 4.313976, 44.570023], [4.352906, 4.278699, 28.104086], [4.41461, 4.124858, 36.109338], [4.269485, 4.281227, 44.25406], [5.570034, 5.791663, 22.226951], [5.487948, 5.7029, 30.238294], [5.396817, 5.586097, 38.289736], [5.458902, 5.718878, 46.400569], [3.141052, 2.852164, 30.362455], [3.143873, 2.731097, 38.419427], [3.01137, 2.884269, 46.507303], [0.037247, 5.543328, 24.271305], [0.012399, 5.599494, 32.318602], [-0.021573, 5.563036, 40.35972], [2.918665, 2.670333, 24.246492], [2.867399, 2.744494, 32.318602], [2.852738, 2.704476, 40.357813], [2.82307, 2.75324, 0.04845], [0.013351, 5.532848, 28.301386], [-0.00397, 5.599494, 36.342588], [-0.006595, 5.510803, 44.404018], [2.910787, 2.679732, 28.289344], [2.85103, 2.744494, 36.342588], [2.805047, 2.662192, 44.414162], [2.874617, 5.337459, 26.220127], [2.901333, 5.567858, 34.323948], [2.882572, 5.33728, 42.390512], [0.065754, 2.489584, 26.284286], [5.672095, 2.712858, 34.337243], [5.669452, 2.488223, 42.441229], [2.896964, 5.296553, 22.19346], [2.825512, 5.421624, 30.296087], [2.800726, -0.07887, 38.361229], [2.856981, -0.398574, 46.51992], [0.073866, 2.560585, 30.265062], [0.029964, 2.77613, 38.347934], [-0.087255, 2.470918, 46.410092]]}}, "run_times": ["r²SCAN relaxation of a strained layer in the DFT code, 4 runs (20 atoms): 46 to 79 s each on 16 vCPUs (AMD EPYC).", "r²SCAN bands and permittivity of a strained layer in the DFT code, 2 runs (20 atoms): 113 to 131 s each on 16 vCPUs (AMD EPYC, Intel Xeon).", "r²SCAN, HSE06, dielectric-dependent hybrid and spin–orbit levels of a strained layer in the DFT code, 2 runs (20 atoms): 184 to 202 s each on 16 vCPUs (AMD EPYC, Intel Xeon).", "r²SCAN relaxation of the superlattice (120 atoms): 449 s on 16 vCPUs (Intel Xeon)."]}